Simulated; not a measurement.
{"formula": "Mn2MoGa", "space_group": "P4/mmm", "property": "orbital make-up of the electronic states", "method": {"name": "r²SCAN, with Löwdin's projections of the states", "program": "our DFT code", "known_error": "In our tests on 61 crystals, our DFT code and VASP agreed within 0.05 eV on a centre and 1 point on a share nine times in ten, but another choice of orbitals often changes a share by 10 to 60% of itself, and typically moves a centre by 0.1 eV, or by 0.3 for an early metal's d and 0.7 for a metal's p."}, "notes": ["Our DFT code projects the states on free atoms' orbitals, made orthogonal by Löwdin's method, and our own script averages over energy, so counts and shares are approximate.", "A shell's centre is the mean energy of the middle 80% of its filled states, over all its element's atoms, and its marks are the means around their 10% and 90% points. Its count includes its share of the bonds, so a formally empty shell has one too.", "Energies are from the Fermi level, and states are counted down to −12 eV, or −17 for Mo 4d, Ga 4s and Ga 4p. A shell may have gaps between its marks, so its centre is a mean and needn't be a level. Weight in a distant band can pull a mark far out, and the centre too.", "Densities of states are of both spins, and are converged to about 5%, except beside narrow peaks and in dips. Those at the Fermi level are averaged over about 0.1 eV, so beside a steep edge they take in its tail.", "The rest of the states lies in shells that aren't named, such as most elements' outer s, or in no orbital, as between the atoms. Most metals' empty p shells aren't projected on, so their neighbours' counts and shares take in part of that weight.", "The remaining notes are on the crystal's structure and ground state.", "r²SCAN can give a metal moments that are too large, or that the real one lacks, and can choose the wrong order.", "r²SCAN's large moments on Mn made several metals' volumes over 5% too large in our tests."], "caution": "The crystal's structure or ground state is in some doubt; see the notes after the results.", "structure": {"cell": {"a": 3.164, "c": 5.806}, "sites": [["Mn", "2g", 0, 0, 0.2464], ["Mo", "1c", 0.5, 0.5, 0], ["Ga", "1d", 0.5, 0.5, 0.5]], "relaxed_in": "r²SCAN", "starting_structure": "a calculated one from the Alexandria database"}, "values": {"filled_shells": {"Mn 3d": {"electrons_per_atom": 5.6, "centre_eV": -2.9, "lower_mark_eV": -4.4, "upper_mark_eV": -1.0}, "Mo 4d": {"electrons_per_atom": 5.4, "centre_eV": -2.59, "lower_mark_eV": -4.5, "upper_mark_eV": -0.6}, "Ga 4s": {"electrons_per_atom": 1.2, "centre_eV": -7.25, "lower_mark_eV": -9.6, "upper_mark_eV": -2.9}, "Ga 4p": {"electrons_per_atom": 2.6, "centre_eV": -3.51, "lower_mark_eV": -7.2, "upper_mark_eV": -0.9}}, "states_at_the_fermi_level_per_eV_per_atom": 0.6, "mean_states_per_eV_per_atom_in_ranges_from_the_fermi_level": {"−1.5 to 0 eV": 0.67, "−0.3 to 0 eV": 0.53, "0 to 0.3 eV": 0.56, "0 to 1.5 eV": 0.78}, "shares_at_the_fermi_level_percent": {"Mo 4d": 44, "Mn 3d": 41, "Ga 4p": 7, "Ga 4s": 1, "the rest": 7}, "states_at_the_fermi_level_per_eV_per_atom_of_its_element": {"Mn 3d": 0.49, "Mo 4d": 1.07, "Ga 4s": 0.033, "Ga 4p": 0.16}}, "ground_state": {"method": "r²SCAN", "program": "our DFT code", "energy_above_hull_meV_per_atom": 119, "magnetic_order": "ferrimagnetic"}, "notes_on_the_results": {"notes": ["Within 1.5 eV of the Fermi level the density of states, per eV and atom and averaged over about 0.1 eV, is highest (1.14) at the upper end of that range. Within 1.5 eV of the Fermi level it is lowest (0.51) at −0.25 eV.", "The remaining notes are on the crystal's structure and ground state.", "Another structure of this formula, one built by analogy in space group Fm-3m, lies 11 meV per atom below the crystal."]}, "run_times": {"this_property": ["Our DFT code, r²SCAN single point with density of states (4 atoms, 726 k-points, 5,292-point k-mesh for the density of states, spin-polarised): 24 s on 4 vCPUs (AMD EPYC)."]}}